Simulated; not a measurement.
{"formula": "CdIn6Cl8", "space_group": "R-3", "property": "spin–orbit splittings at the band edges", "method": {"name": "r²SCAN with spin–orbit coupling", "program": "dft", "known_error": "In our tests on 11 semiconductors with no atom heavier than tellurium, r²SCAN's split-off energies were typically 5% under the measured ones (in Carrier and Wei, arXiv:cond-mat/0403409), while its gaps are usually too narrow, and its spin splittings have had only one test against measurement (Sakano et al., arXiv:1205.3005)."}, "notes": ["The bands, and so the gap, were made self-consistent with spin–orbit coupling, with no atom moved.", "The crystal has an inversion, which with time reversal keeps every level twofold, so no band's spins are split.", "Coordinates of k are in the reciprocal axes of the conventional cell.", "The remaining notes are on the crystal's structure and ground state.", "The gap of a halide in r²SCAN+rVV10 is typically 25 to 35% too narrow, by our tests."], "caution": "The crystal's structure or ground state is in some doubt; see the notes after the results.", "structure": {"cell": {"a": 9.399, "c": 17.396}, "sites": [["Cd", "3a", 0, 0, 0], ["In", "18f", 0.0141, 0.4052, 0.9134], ["Cl", "6c", 0, 0, 0.2765], ["Cl", "18f", 0.0336, 0.7887, 0.9156]], "relaxed_in": "r²SCAN+rVV10", "starting_structure": "a calculated one from the Alexandria database"}, "values": {"r²SCAN_gap_without_the_coupling_eV": 2.81, "r²SCAN_gap_with_the_coupling_eV": 2.79, "valence_top_at": "near k = (0.5, −0.12, 0.75)", "conduction_bottom_at": "near k = (0.12, 0.37, 0)", "valence_spin_splitting_meV": 0, "valence_spin_splitting_coefficient_α_eV_Å": 0, "conduction_spin_splitting_meV": 0, "conduction_spin_splitting_coefficient_α_eV_Å": 0}, "ground_state": {"method": "r²SCAN+rVV10", "program": "dft", "energy_above_hull_meV_per_atom": 32, "magnetic_order": "none"}, "notes_on_the_results": {"notes": ["Without the coupling, neither edge is a threefold level that lies clear of the other bands, so no split-off energy is given.", "The remaining notes are on the crystal's structure and ground state.", "The crystal's relaxation moved far from the starting structure."]}, "run_times": {"this_property": ["r²SCAN single point, 2 runs (15 atoms): 10 s (3×3×3 k-mesh) and 18 s (80 k-points) on 4 vCPUs (Intel Xeon).", "r²SCAN single point with band energies (15 atoms, 3×3×3 k-mesh, bands at 48 k-points): 19 s on 16 vCPUs (Intel Xeon).", "r²SCAN single point with band energies, 3 runs (15 atoms, 3×3×3 k-mesh): from 18 s to 27 s (both of those: bands at 15 k-points) on 4 vCPUs (Intel Xeon), summing to 71 s.", "r²SCAN+SOC single point with band energies (15 atoms, 3×3×3 k-mesh, with a search for the band edges over many further k-points): 18 s on 16 vCPUs (AMD EPYC).", "Together these used 16 vCPU-minutes."]}}